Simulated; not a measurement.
{"formula": "Tl3GeF7", "space_group": "Cm", "property": "effective masses", "method": {"name": "r²SCAN+rVV10 without spin–orbit coupling or phonons, as the bare bands' conductivity masses, averaged over each edge's carriers at 300 K", "program": "The DFT code and BoltzTraP2 26.3.1", "known_error": "In our tests against HSE06 with spin–orbit coupling, r²SCAN's mean masses were 8% off for the electrons of 12 semiconductors and 13% off for the holes of nine, which were mostly too light."}, "notes": ["The layers lie in the ab plane.", "A carrier's mass is the harmonic mean over directions.", "The distance to the next band is the least at one k-point, among the states within 0.1 eV of the edge.", "Spin–orbit coupling on its heavy atoms can change the masses markedly.", "Coordinates of k are in the reciprocal axes of the conventional cell.", "The remaining notes are on the crystal's structure and ground state.", "Without spin–orbit coupling, the gap in r²SCAN+rVV10 of a halide of Tl or Pb is typically about 10% too narrow.", "With spin–orbit coupling a gap in r²SCAN+rVV10 is usually too narrow, so it needn't be nearer the real one than the gap without."], "caution": "The crystal's structure or ground state is in some doubt; see the notes after the results.", "structure": {"cell": {"a": 8.182, "b": 7.969, "c": 6.84, "beta": 117.88}, "sites": [["Tl", "2a", 0, 0, 0], ["Tl", "4b", -0.0006, 0.2529, 0.5354], ["Ge", "2a", 0.5028, 0, 0.0592], ["F", "2a", 0.0611, 0, 0.3725], ["F", "2a", 0.3708, 0, 0.2126], ["F", "2a", 0.6399, 0, 0.9182], ["F", "4b", 0.1475, 0.3384, 0.2468], ["F", "4b", 0.3533, 0.1606, 0.8799]], "relaxed_in": "r²SCAN+rVV10", "starting_structure": "a calculated one from the Alexandria database"}, "values": {"electron_mass_mₑ": 0.9, "electron_masses_by_direction_mₑ": {"along a": 0.66, "along b": 0.68, "normal to the ab plane": 2.8}, "electron_mass_within_layers_mₑ": 0.67, "electron_density_of_states_mass_mₑ": 1.5, "effective_density_of_conduction_states_at_300_K_per_cm3": 4.4e+19, "conduction_bottom_at": "near k = (1, 0, −0.33)", "distance_to_the_next_conduction_band_eV": 1.05, "hole_mass_mₑ": 1.6, "hole_masses_by_direction_mₑ": {"along c": 0.82, "along b": 1.7, "normal to the bc plane": 17}, "hole_mass_within_layers_mₑ": 2.2, "hole_density_of_states_mass_mₑ": 3.7, "effective_density_of_valence_states_at_300_K_per_cm3": 1.8e+20, "valence_top_at": "near k = (0, 0.44, 0)", "distance_to_the_next_valence_band_eV": 0.35}, "ground_state": {"method": "r²SCAN+rVV10", "program": "dft", "energy_above_hull_meV_per_atom": 36, "magnetic_order": "none"}, "notes_on_the_results": {"notes": ["The remaining notes are on the crystal's structure and ground state.", "Another structure of this formula, one from the Materials Project in space group P4/mbm, lies 16 meV per atom below the crystal."]}, "run_times": {"this_property": ["r²SCAN+rVV10 single point with band energies, 5 runs (11 atoms, 45 k-points): from 9 s (bands at 320 k-points) to 29 s (bands at 297 k-points) on 16 vCPUs, summing to 1.9 min.", "r²SCAN+rVV10 single point with band energies (11 atoms, 45 k-points, bands at 1 k-point): 9 s on 4 vCPUs (Intel Xeon).", "BoltzTraP2, band interpolation and Boltzmann transport (11 atoms, 3 bands, 609 irreducible k-points): 7 s on 4 vCPUs (AMD EPYC).", "Together these used 31 vCPU-minutes."]}}